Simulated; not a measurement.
{"formula": "Ca2Ni2Ir", "space_group": "C2/c", "property": "optical response and colour of a metal", "method": {"name": "r²SCAN", "program": "dft", "known_error": "In our tests on 21 metals, its reflectance near 633 nm missed the measured one by 4 percentage points in the median, but by 19 to 28 in copper, TiN and AuAl₂, and in an earlier test by 38 in VN."}, "notes": ["The spectrum is that of independent particles, without local fields or spin–orbit coupling. The free electrons' damping isn't calculated, but taken as 0.1 eV. The transitions between bands are smeared by 0.1 eV, and their lifetimes, which would smooth peaks and dips, are left out.", "A reflectance is a flat surface's at normal incidence, and the colour is that of its mirror reflection in daylight. They and ε are means over polarisations. The film is free-standing and has that mean ε, and the sunlight is AM1.5G. The sphere is far smaller than the wavelength, and a value for a range is a mean over photon energy.", "The lowest plasmon is taken as the first energy at which ε₁ rises through zero with an ε₂ under 2, or under 5 if that zero is sharp. The strongest peak of energy loss can lie far higher. Over 8 eV ε₁ often grazes zero, so the plasmon can be many eV wide, and another zero could have counted. Its energy hasn't been tested against measurement."], "values": {"unscreened_plasma_energy_of_free_electrons_eV": 2.61, "least_unscreened_plasma_energy_over_polarisations_eV": 2.19, "polarisation_of_plasmon_and_onset": "in the direction in which the crystal conducts best", "lowest_plasmon_eV": 9.62, "interband_onset_eV": null, "reflectance_percent": {"450 nm": 48, "550 nm": 50, "633 nm": 53, "650 nm": 54}, "permittivity_at_633_nm": {"ε1": -1.8, "ε2": 17}, "interband_ε2": {"0.5 eV": 41, "0.75 eV": 33, "1 eV": 30, "1.25 eV": 26, "1.5 eV": 25, "2 eV": 16, "3 eV": 11, "5 eV": 4.7}, "plasmonic_quality_−ε1/ε2_at_633_nm": 0.11, "colour_CIELAB": {"L*": 76, "a*": 1, "b*": 2, "C*": 3}, "sunlight_absorbed_by_an_opaque_piece_percent": 46, "daylight_through_a_10_nm_film_percent": 29, "width_of_hyperbolic_range_eV": 0.0, "absorption_of_a_small_sphere_in_water_um2_per_um3": {"400 to 700 nm": 18, "700 to 1350 nm": 5.6}, "mean_interband_ε2_from_800_to_2500_nm": 30}, "structure": {"cell": {"a": 8.856, "b": 5.405, "c": 8.044, "beta": 100.92}, "sites": [["Ca", "8f", 0.1525, 0.1138, 0.1563], ["Ni", "8f", 0.1161, 0.3828, 0.5016], ["Ir", "4e", 0, 0.6022, 0.25]], "relaxed_in": "r²SCAN", "starting_structure": "a calculated one from the Alexandria database"}, "ground_state": {"method": "r²SCAN", "program": "dft", "energy_above_hull_meV_per_atom": 69, "magnetic_order": "none"}, "notes_on_the_results": {"notes": ["The free electrons' plasma energy is 2.61 eV (3.1 at 12° from a, 2.4 at 23° from c and 2.2 along b). The plasmon is given for light polarised in the direction in which the crystal conducts best. With the transitions between bands, the lowest plasmon lies at 9.62 eV, where that polarisation's ε₁ rises through zero and ε₂, with the free electrons' part, is 1.4.", "For light polarised in the direction in which the crystal conducts best, the ε₂ of the transitions between bands is already over 1 at 0.3 eV, the lowest energy that is looked at, so no onset is given. A clear window, in which it stays under 1 just above the plasmon, is looked for only where the plasmon lies under 5 eV.", "At 633 nm, by axis, ε is −9.7 + 20i at 13° from c, 0.26 + 15i at 24° from a and 4.2 + 15i along b. Depending on the polarisation, the reflectance runs from 46 to 65%, a contrast of 19 points.", "The absorption of a small sphere of it in water has no strong, clear peak between 0.5 and 5 eV, but rises to 108 μm² per μm³ by 5 eV. The sphere's plasmon needs ε₁ near −3.5 and a small ε₂.", "From 0.50 eV to 4.21 eV, ε₁ is negative for one polarisation and positive for another. But to count as hyperbolic it has to be larger in size than ε₂ in both, and no such range is 0.05 eV wide. Within that stretch it comes nearest at 1.68 eV, where ε is −11 + 31i at 14° from c and 5.9 + 17i along b."]}, "run_times": {"this_property": ["r²SCAN single point with independent-particle optics (10 atoms, 300 k-points, 150-point k-mesh for the optics, 180 bands, k·p interpolation between the k-points): 5.8 min on 4 vCPUs (AMD EPYC)."]}}